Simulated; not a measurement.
{"film": "amorphous In–Ga oxide (In:Ga = 1:1)", "defect": "an oxygen vacancy", "method": "Plane-wave PAW DFT in VASP 6.6.1, with the potentials In_d, Ga_d_GW, Zn, O and H, at 450 eV, in a periodic amorphous cell of about 72 metal atoms, made self-consistent at the one k-point (¼, ¼, ¼). Each run begins with a rough one in PBEsol, which in a charged cell gives a BRMIX warning, as it starts from neutral atoms. Every run is a single point at a structure that r²SCAN relaxed in our DFT code, in a cell that a learned potential had quenched. A defect's structure is a minimum from a search about one site. It needn't be the lowest there, nor its charge the stable one. The cell has one defect for about 100 O, and a uniform background cancels any charge. Its O are matched to the perfect film's by the least movement, which also names any vacant site, and a distance from the defect is from the nearest of that site and its H. The O K edge is the absorption of X-rays by one O's 1s electron, in the dipole approximation, as the mean of three polarisations. The cell is made self-consistent, without spin, with a whole 1s electron or half of one taken from that O and from the cell, in the meta-GGA r²SCAN or LAK. With that density held, the empty levels are found at four special k-points. A line's energy is its level, plus the cost in total energy of the whole hole in the same functional, plus one constant for each method, which puts crystalline ZnO's highest peak at 537.6 eV, the median of seven published spectra, which span 1.1 eV. Lines are Gaussians, 1 eV wide at half height, and there are no vibrations or excitations of a second electron. Everything is for 528 to 548 eV. The edge is where the cross-section first reaches 0.25 Mb, the mean energy is weighted by it, and a peak is a maximum that stands out by 3% of the highest. An initial-state shift is the depth of r²SCAN's 1s level with no hole, less the mean in the perfect cell. For that, the levels of the half of the atoms that lie furthest from the defect are aligned with the perfect cell's. The O is the hydroxyl's, or at a vacancy the one within 4 Å whose level the vacancy changes most, up or down. It's compared with the O at the same site of the perfect film. A film's spectrum would be the mean over all its O. The initial-state shifts aren't corrected for the charged defect's periodic images or background. In, Ga and Zn count as bonded to O within 2.65, 2.35 and 2.5 Å, and to H within 2.45, 2.2 and 2.25, and H to O within 1.3.", "film's_making": "The film is modelled by 8 cubic, periodic and stoichiometric cells of 180 atoms, with no surface and no hydrogen of their own. A learned potential cooled each from a melt, at 10 K/ps from 1,900 to 700 K, at no pressure. r²SCAN relaxed the cells to zero pressure, though a cube keeps a shear stress of about 1 GPa, and aged them: it put a vacancy (neutral, and +2) or a proton at each O, or a hydride beside each metal atom, relaxed, undid that and relaxed again, and kept any form that was over 0.04 eV lower with no O–O or metal–metal bond. A wider search can still find lower ones. A sputtered or ALD film isn't made so, and its structure may differ.", "known_errors": "At three sites in r²SCAN with a whole hole, a 3×3×3 mesh in place of the four k-points changed the cross-section by 1% on average, and moved the edge and peaks by at most 0.1 eV, though a faint peak can come or go. No larger cell was tried, and no second code has repeated a spectrum.", "lab_check": "Six measured peaks of crystalline β-Ga₂O₃, In₂O₃ and Mg(OH)₂ were compared with our nearest ones. On the scale that we had fixed beforehand, from the highest peaks of ZnO and MgO, r²SCAN's with a whole hole were 1.0 eV off on average, or 30% of the peaks' spacing, which misses our bar of 15%. That matched different peaks of MgO, so after seeing the spectra we set the scale here on ZnO alone. On it the miss is 0.5 eV (15%) with a whole hole in either functional, which is no fresh test. Half a hole does as well on the oxides, but gives no separate first peak in the hydroxide. The heights weren't checked, and we found no measured spectrum of a film like these or of a defect.", "series": "O K edges: oxygen vacancies in amorphous In–Ga oxide (In:Ga = 1:1)", "cell": {"name": "cell 2, site 102", "atoms_with_no_defect": "In36 Ga36 O108", "side_Å": 13.21, "film's_density_g/cm³": 6.02}, "charge": "+2", "metals_about_the_vacant_site_in_the_perfect_film": "In3Ga", "atoms_within_4_Å_of_the_defect_or_described_below,_by_their_numbers_in_this_cell,_xyz_in_Å": "the vacant site: 0.00 0.00 0.00; Ga 38: -1.51 0.38 -1.32; In 25: 0.83 2.14 0.36; O 110: -1.17 -1.40 -1.44; O 127: -1.04 2.03 -0.57; O 121: -0.10 1.31 2.03; In 28: 0.26 -2.49 -0.33; O 82: -2.69 0.15 0.37; O 171: 1.59 -0.43 -2.17; O 157: -0.75 -2.09 1.59; In 33: -1.66 -0.17 2.17; O 122: 2.14 -1.94 0.32; O 151: 2.77 1.34 0.81; O 97: -0.73 1.12 -2.99; In 22: 2.75 -0.47 1.79; O 92: 1.54 2.62 -1.57; Ga 53: 1.22 1.36 -2.95; O 167: -3.04 1.20 -1.98; In 15: -3.13 2.34 -0.10", "about_this_form": ["The perfect film here is a lower form of the cell, to which the search for this defect led."], "O": "atom 121", "is": "the most changed O within 4 Å", "neighbours_(and_how_many_O_each_metal_has)": "In at 2.09 Å (5 O), In at 2.09 Å (5 O), In at 2.15 Å (6 O)", "from_the_defect_Å": 2.42, "in_the_perfect_film": "In at 2.05 Å (5 O), In at 2.09 Å (6 O), In at 2.09 Å (6 O)", "moved_from_there_Å": 0.33, "initial-state_shift_in_r²SCAN_eV": 0.08, "of_which_the_change_from_the_perfect_film_eV": 0.58, "absorption_in_the_perfect_film": {"cross-section_in_Mb_at_every_0.5_eV_from_528_eV": {"r²SCAN, whole hole": "0.00 0.00 0.00 0.00 0.01 0.05 0.15 0.36 0.60 0.80 0.90 0.86 0.62 0.46 0.46 0.53 0.65 0.74 0.79 0.79 0.71 0.62 0.62 0.71 0.75 0.68 0.53 0.42 0.37 0.34 0.33 0.32 0.29 0.25 0.23 0.25 0.28 0.31 0.34 0.37 0.38", "r²SCAN, half a hole": "0.00 0.00 0.00 0.01 0.04 0.10 0.23 0.41 0.59 0.71 0.87 0.94 0.77 0.57 0.51 0.61 0.73 0.79 0.85 0.92 0.83 0.73 0.76 0.88 0.96 0.88 0.71 0.59 0.48 0.43 0.41 0.37 0.32 0.28 0.28 0.31 0.33 0.37 0.39 0.40 0.41", "LAK, whole hole": "0.00 0.00 0.00 0.00 0.01 0.05 0.17 0.37 0.59 0.75 0.86 0.85 0.63 0.47 0.47 0.53 0.62 0.72 0.77 0.75 0.68 0.60 0.59 0.67 0.72 0.65 0.53 0.42 0.37 0.34 0.32 0.30 0.28 0.24 0.23 0.25 0.28 0.30 0.33 0.36 0.38"}, "peaks_in_eV_(and_Mb)": {"r²SCAN, whole hole": "533.1 (0.91), 537.2 (0.80), 539.9 (0.75)", "r²SCAN, half a hole": "533.4 (0.94), 537.5 (0.92), 540.0 (0.96)", "LAK, whole hole": "533.2 (0.88), 537.1 (0.77), 539.9 (0.72)"}, "edge_eV": {"r²SCAN, whole hole": 531.27, "r²SCAN, half a hole": 531.07, "LAK, whole hole": 531.23}, "mean_energy_eV": {"r²SCAN, whole hole": 538.26, "r²SCAN, half a hole": 538.42, "LAK, whole hole": 538.24}}, "absorption_with_the_defect": {"cross-section_in_Mb_at_every_0.5_eV_from_528_eV": {"r²SCAN, whole hole": "0.00 0.00 0.00 0.00 0.02 0.07 0.25 0.62 0.87 0.84 0.79 0.79 0.79 0.68 0.58 0.49 0.43 0.44 0.47 0.51 0.62 0.71 0.76 0.80 0.77 0.66 0.51 0.38 0.33 0.34 0.36 0.34 0.30 0.27 0.25 0.23 0.25 0.30 0.36 0.38 0.40", "r²SCAN, half a hole": "0.00 0.00 0.00 0.01 0.04 0.13 0.33 0.62 0.84 0.87 0.80 0.87 0.98 0.93 0.73 0.56 0.53 0.54 0.53 0.59 0.72 0.80 0.87 0.96 0.95 0.83 0.65 0.51 0.46 0.47 0.46 0.39 0.33 0.30 0.27 0.27 0.31 0.36 0.39 0.42 0.44", "LAK, whole hole": "0.00 0.00 0.00 0.00 0.02 0.08 0.29 0.67 0.84 0.78 0.76 0.79 0.79 0.66 0.57 0.48 0.41 0.42 0.45 0.49 0.60 0.68 0.73 0.77 0.74 0.63 0.50 0.38 0.33 0.34 0.35 0.33 0.29 0.26 0.24 0.23 0.25 0.30 0.36 0.38 0.40"}, "peaks_in_eV_(and_Mb)": {"r²SCAN, whole hole": "532.1 (0.88), 539.6 (0.80), 543.1 (0.36)", "r²SCAN, half a hole": "532.3 (0.88), 534.1 (0.98), 539.7 (0.97)", "LAK, whole hole": "532.0 (0.84), 533.7 (0.81), 539.5 (0.77)"}, "edge_eV": {"r²SCAN, whole hole": 531.0, "r²SCAN, half a hole": 530.84, "LAK, whole hole": 530.93}, "mean_energy_eV": {"r²SCAN, whole hole": 538.05, "r²SCAN, half a hole": 538.15, "LAK, whole hole": 538.03}}, "change_from_the_perfect_film_eV": {"edge": {"r²SCAN, whole hole": -0.27, "r²SCAN, half a hole": -0.23, "LAK, whole hole": -0.3}, "mean energy": {"r²SCAN, whole hole": -0.2, "r²SCAN, half a hole": -0.26, "LAK, whole hole": -0.21}}, "run_times": ["r²SCAN ground state, with core levels and field gradients, in VASP, 2 runs (179 to 180 atoms): 602 to 671 s each on 16 vCPUs (Intel Xeon).", "r²SCAN single point with a core hole, and its absorption at that density, in VASP, 2 runs (179 to 180 atoms): 1,935 to 2,186 s each on 16 vCPUs (AMD EPYC, Intel Xeon).", "r²SCAN single point with half a core hole, and its absorption at that density, in VASP, 2 runs (179 to 180 atoms): 2,667 to 2,713 s each on 16 vCPUs (AMD EPYC, Intel Xeon).", "LAK single point with a core hole, and its absorption at that density, in VASP, 2 runs (179 to 180 atoms): 2,111 to 3,195 s each on 16 vCPUs (AMD EPYC).", "LAK ground state, with core levels and field gradients, in VASP, 2 runs (179 to 180 atoms): 944 to 1,545 s each on 16 vCPUs (AMD EPYC, Intel Xeon)."]}